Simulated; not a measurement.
{"formula": "CeAg2ZnF8", "space_group": "P-1", "property": "orbital make-up of the electronic states", "method": {"name": "r²SCAN, with Löwdin's projections of the states", "program": "our DFT code", "known_error": "In our tests on 61 crystals, our DFT code and VASP agreed within 0.05 eV on a centre and 1 point on a share nine times in ten, but another choice of orbitals often changes a share by 10 to 60% of itself, and typically moves a centre by 0.1 eV, or by 0.3 for an early metal's d and 0.7 for a metal's p."}, "notes": ["Our DFT code projects the states on free atoms' orbitals, made orthogonal by Löwdin's method, and our own script averages over energy, so counts and shares are approximate.", "A shell's centre is the mean energy of the middle 80% of its filled states, over all its element's atoms, and its marks are the means around their 10% and 90% points. Its count includes its share of the bonds, so a formally empty shell has one too.", "What a shell has below the lowest energy that is counted, as in the 2s bands of N, O and F, is left out, so its count can be short.", "In our tests against measurement (in arXiv:1505.05245 and arXiv:2007.11150), r²SCAN put the d states of Zn and Cd 1.6 to 3.2 eV too high.", "Energies are from the valence-band top, and states are counted down to −12 eV, or −17 for Zn 3d. A shell may have gaps between its marks, so its centre is a mean and needn't be a level. Weight in a distant band can pull a mark far out, and the centre too.", "The shares of the highest filled and the lowest empty state are means over any states that are degenerate with them. Those within 0.3 eV can differ, since a flatter band nearby can outweigh that state.", "The rest of the states lies in shells that aren't named, such as most elements' outer s, or in no orbital, as between the atoms. Most metals' empty p shells aren't projected on, so their neighbours' counts and shares take in part of that weight.", "The d shell of Ce is wide enough to take in part of the neighbours' states, so its weight in the filled states can be too high.", "These states are calculated without spin–orbit coupling, which would split Ce 4f.", "The remaining notes are on the crystal's structure and ground state.", "r²SCAN puts Cu's and Ag's filled d levels too high, so such a compound's gap is typically 1 to 2 eV too narrow, and can close."], "values": {"filled_shells": {"Ag 4d": {"electrons_per_atom": 9.9, "centre_eV": -0.66, "lower_mark_eV": -2.5, "upper_mark_eV": -0.2}, "Ce 5d": {"electrons_per_atom": 1.1, "centre_eV": -5.18, "lower_mark_eV": -5.9, "upper_mark_eV": -3.3}, "Ce 4f": {"electrons_per_atom": 0.8, "centre_eV": -3.08, "lower_mark_eV": -5.0, "upper_mark_eV": -0.2}, "Zn 3d": {"electrons_per_atom": 9.9, "centre_eV": -4.84, "lower_mark_eV": -6.0, "upper_mark_eV": -2.7}, "F 2p": {"electrons_per_atom": 5.6, "centre_eV": -3.98, "lower_mark_eV": -5.5, "upper_mark_eV": -2.4}}, "shares_within_0.3_eV_of_the_valence_band_top_percent": {"Ag 4d": 79, "F 2p": 17, "Ce 4f": 2, "the rest": 1}, "shares_within_0.3_eV_of_the_conduction_band_bottom_percent": {"Ce 4f": 95, "F 2p": 3, "Ag 4d": 1, "the rest": 1}, "shares_of_the_highest_filled_state_percent": {"Ag 4d": 75, "F 2p": 22, "Zn 3d": 1, "the rest": 1}, "shares_of_the_lowest_empty_state_percent": {"Ce 4f": 99}}, "structure": {"cell": {"a": 3.831, "b": 5.589, "c": 8.043, "alpha": 85.75, "beta": 89.2, "gamma": 88.43}, "sites": [["Ag", "2i", 0.4894, 0.4632, 0.2868], ["Ce", "1a", 0, 0, 0], ["Zn", "1b", 0, 0, 0.5], ["F", "2i", 0.0043, 0.1396, 0.2672], ["F", "2i", 0.0125, 0.3145, 0.824], ["F", "2i", 0.4056, 0.7886, 0.4619], ["F", "2i", 0.4979, 0.2125, 0.0461]], "relaxed_in": "r²SCAN", "starting_structure": "a calculated one from the Alexandria database"}, "ground_state": {"method": "r²SCAN", "program": "our DFT code", "energy_above_hull_meV_per_atom": 70, "magnetic_order": "none"}, "run_times": {"this_property": ["Our DFT code, r²SCAN single point with density of states (12 atoms, 192 k-points, 1,050-point k-mesh for the density of states): 25 s on 16 vCPUs (AMD EPYC)."]}}